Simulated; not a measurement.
{"reaction": "Y(OiPr)3 + NH3 → Y(NH2)(OiPr)2 + iPrOH", "what": "Exchange of OiPr in triisopropoxoyttrium with NH3, in the gas", "ligands": {"OiPr": "isopropoxo", "NH2": "amido"}, "about": "Each species is calculated as one uncharged molecule in vacuum, in its lowest form found, whatever its form in a real solid, liquid or vapour. Molecules are chosen to fill series, and some have never been made.", "series": ["Exchange of OiPr in M(OiPr)3 with NH3, in the gas", "Exchange of X in YX3 with NH3, in the gas"], "method": {"program": "The DFT code, in Gaussian basis sets, with all electrons and scalar relativity (X2C).", "structures": "Shapes, conformers and spins were searched with the learned potential OrbMol-v2. The lowest few of each spin were then relaxed in PBE0-D3(BJ), which also gave the harmonic vibrations. That used x2c-TZVPPall on C and H, and the energies' basis on other atoms.", "energies": "Single points on those structures, each with a search for lower electronic states, in x2c-TZVPPall (quadruple zeta from K on) with added diffuse functions, and with no counterpoise correction. Open shells are unrestricted, and so is a singlet where that lowers it. Each species has the spin that is lowest in ωB97M-V, which is the main method. ωB97M(2) is a double hybrid.", "CCSD(T)": "On restricted Hartree–Fock orbitals, in x2c-TZVPPall, plus MP2's change on going to x2c-QZVPPall with added diffuse functions. Hf to Hg instead have cc-pwCVTZ-PP and cc-pwCVQZ-PP, with core potentials. The valence is correlated, with any shells just under it, and the rest is frozen. It isn't extrapolated to a complete basis.", "thermal_terms": "An ideal gas at 1 bar, of rigid rotors with PBE0-D3(BJ)'s unscaled harmonic vibrations. The entropy of modes under about 100 cm⁻¹ is damped by Grimme's formula. Only one conformer counts, so entropies and free energies of floppy molecules are rough. All the methods share these terms, and the spin–orbit shift.", "charges_and_bond_orders": "Intrinsic charges and spin populations come from the DFT code's own form of intrinsic atomic orbitals, and bond orders are Wiberg–Mayer indices in similar orbitals.", "spin_orbit_coupling": "Its shift is that of self-consistent two-component PBE0, in a triple-zeta basis with spin–orbit core potentials on heavy atoms. A light degenerate radical has its first-order lowering instead, and a free F, Cl or Br atom has its hydride's shift plus that lowering (an atom's from the DFT code's built-in PBE atom)."}, "check_against_measurements": "This reaction counts as unchecked, as the check had too few cases like it. On 30 measured exchange enthalpies (nearly all the mean, per ligand, of replacing all of a centre's halides, methyls or hydrides with HF or water), ωB97M-V is off by a mean of 5 kJ/mol (11%), and passes the marks that were set beforehand.", "check_of_the_search": "Of 139 random reactions that were searched again, with 2.5 times the effort and other random starts, 0 of 263 species and 2 of 32 saddles came out over 4 kJ/mol lower. The largest fall in a barrier was 41 kJ/mol (13%). The reaction enthalpies moved by a mean of 0.1 kJ/mol (0.04%). That leaves out 1 whose repeat hadn't ended.", "products_less_reactants": {"enthalpy_at_298_K_kJ_per_mol": {"ωB97M-V": 79.6, "PBE0-D3(BJ)": 78.7, "r²SCAN-D4": 81.1, "ωB97M(2)": 82.4, "CCSD(T)": 82.2}, "agreement": "The 5 values agree on its sign. They span 4 kJ/mol, or 5% of ωB97M-V's.", "its_parts_kJ_per_mol": {"ωB97M-V electronic energy": 81.6, "spin–orbit shift": 0.0, "PBE0-D3(BJ) zero-point energy": 1.4, "heating to 298 K": -3.4}, "PBE0-D3(BJ)_entropy_at_298_K_J_per_mol_K": 20, "ωB97M-V_Gibbs_energy_at_1_bar_kJ_per_mol": {"298 K": 74, "500 K": 67, "700 K": 60}, "D3(BJ)_dispersion's_part_of_PBE0's_value_kJ_per_mol": 3.3}, "barrier": {"path": "One step, in the reactant's spin, in which one molecule of the co-reactant binds to the centre, and passes a hydrogen to the leaving ligand's donor atom. No other mechanism was searched, and one may be faster. Any complex of the two reactants isn't calculated here. Where a Lewis acid meets a base such as NH3 or H2O, the barrier from their complex can be higher by 100 kJ/mol or more.", "search": "It's the lowest found in 48 tries with the learned potential OrbMol-v2, refined in PBE0-D3(BJ). Only the potential's own saddle, which lies close by, was followed downhill to both sides.", "check_against_measurements": "This kind of step is unchecked, as the check had no such case. A check on 9 measured activation energies (of β-hydride elimination from alkyls of B, Al and Ga, and of the decay of SiH4, Si2H6 and GeH4) missed its marks, as only 5 gave a saddle in PBE0. With ωB97M-V added for such saddles, 9 of the same cases give one, and ωB97M-V is off by a mean of 10 kJ/mol (6.3%), and most on Si2H6, whose saddle lies under its products. Its changes between like molecules are 83% off, and too few are clear for a verdict.", "notes": ["The saddle lies below the separate reactants, which first bind to each other.", "In enthalpy the saddle lies below the separate products, so parting those takes more than this barrier."], "from_the_separate_reactants_to_the_saddle_without_tunnelling": {"enthalpy_at_298_K_kJ_per_mol": {"ωB97M-V": -30.2, "PBE0-D3(BJ)": -36.2, "r²SCAN-D4": -36.0, "ωB97M(2)": -28.5, "CCSD(T)": -32.5}, "agreement": "The 5 values agree on its sign. They span 8 kJ/mol, or 26% of ωB97M-V's.", "its_parts_kJ_per_mol": {"ωB97M-V electronic energy": -23.7, "spin–orbit shift": 0.0, "PBE0-D3(BJ) zero-point energy": -1.4, "heating to 298 K": -5.1}, "PBE0-D3(BJ)_entropy_at_298_K_J_per_mol_K": -179, "ωB97M-V_Gibbs_energy_at_1_bar_kJ_per_mol": {"298 K": 23, "500 K": 60, "700 K": 97}, "D3(BJ)_dispersion's_part_of_PBE0's_value_kJ_per_mol": -14.9}, "saddle_in_PBE0-D3(BJ)": {"imaginary_wavenumber_cm⁻¹": 432, "breaking": [{"bond": "N–H", "length_Å": 1.486, "order": 0.32}, {"bond": "Y–O", "length_Å": 2.293, "order": 0.38}], "forming": [{"bond": "O–H", "length_Å": 1.102, "order": 0.51}, {"bond": "Y–N", "length_Å": 2.305, "order": 0.55}], "moving_hydrogen's_intrinsic_charge_e": 0.35, "centre's_intrinsic_charge_e": 1.38, "atoms_Å": "Y 0.000 0.000 0.000; C -3.835 -1.628 -0.051; C -3.391 -0.208 0.256; C -3.974 0.783 -0.739; O -2.003 -0.129 0.264; H -3.500 -1.917 -1.051; H -3.402 -2.325 0.669; H -4.922 -1.723 -0.013; H -3.765 0.056 1.257; H -3.648 1.797 -0.502; H -5.066 0.761 -0.729; H -3.633 0.541 -1.750; C 1.772 -3.322 -1.115; C 2.296 -2.604 0.109; C 3.507 -1.747 -0.207; O 1.246 -1.814 0.644; H 2.527 -3.997 -1.522; H 1.511 -2.600 -1.895; H 0.884 -3.906 -0.868; H 2.572 -3.348 0.867; H 3.251 -0.992 -0.956; H 4.320 -2.360 -0.601; H 3.870 -1.237 0.687; C 2.401 2.199 -2.693; C 1.201 1.294 -2.918; C 1.530 0.166 -3.882; O 0.756 0.777 -1.707; H 2.147 3.002 -1.999; H 3.226 1.624 -2.264; H 2.743 2.646 -3.629; H 0.397 1.899 -3.366; H 1.841 0.552 -4.855; H 2.343 -0.445 -3.479; H 0.659 -0.476 -4.029; N 1.301 0.348 1.872; H 1.529 -1.031 1.367; H 2.138 0.917 1.860; H 0.947 0.390 2.819"}}, "rates": {"method": "Transition-state theory for this one path, with no tunnelling or recrossing, for a free precursor molecule in 100 Pa of the co-reactant. It's capped where the step or its reverse would outrun the collisions of hard spheres 5 Å across. Where the two bind by over about 90 kJ/mol, most of the precursor can be held as their complex, and reacts more slowly than this. It's the forward rate alone, in the high-pressure limit, so a small molecule at a reactor's pressure can be far slower, and a surface far faster. The rates aren't checked against measurements, and an error of 10 kJ/mol changes one 8-fold at 300 °C. The methods share their entropies, whose error can be tenfold too, and isn't in the spread.", "200 °C": {"log10_of_the_rate_per_s": {"ωB97M-V": -0.8, "PBE0-D3(BJ)": -0.7, "r²SCAN-D4": -0.9, "ωB97M(2)": -1.1, "CCSD(T)": -1.1}, "spread_across_methods_in_powers_of_ten": 0.4, "in_ωB97M-V": {"set_by": "the products' parting", "ΔH_kJ_per_mol": 80, "log10_of_the_prefactor_of_exp(−ΔH/RT)_per_s": 8.0}}, "300 °C": {"log10_of_the_rate_per_s": {"ωB97M-V": 0.8, "PBE0-D3(BJ)": 0.9, "r²SCAN-D4": 0.7, "ωB97M(2)": 0.6, "CCSD(T)": 0.6}, "spread_across_methods_in_powers_of_ten": 0.3, "in_ωB97M-V": {"set_by": "the products' parting", "ΔH_kJ_per_mol": 80, "log10_of_the_prefactor_of_exp(−ΔH/RT)_per_s": 8.1}}, "400 °C": {"log10_of_the_rate_per_s": {"ωB97M-V": 1.9, "PBE0-D3(BJ)": 2.0, "r²SCAN-D4": 1.8, "ωB97M(2)": 1.7, "CCSD(T)": 1.7}, "spread_across_methods_in_powers_of_ten": 0.3, "in_ωB97M-V": {"set_by": "the products' parting", "ΔH_kJ_per_mol": 80, "log10_of_the_prefactor_of_exp(−ΔH/RT)_per_s": 8.2}}}, "species": [{"species": "Y(OiPr)3", "name": "triisopropoxoyttrium", "formula": "C9H21O3Y", "spin": "singlet", "starts_relaxed": {"by the learned potential": 48, "by DFT, until clearly higher": 2}, "in_PBE0-D3(BJ)": {"bonds_to_the_centre": [{"ligand": "OiPr", "count": 3, "distances_Å": {"Y–O": 2.026}, "bond_order": 0.89, "relaxed_force_constant_N_per_m": 291, "ligand's_intrinsic_charge_e": -0.47}], "angles_degrees": {"O–Y–O": [120]}, "centre's_charge_e": {"intrinsic": 1.41, "Bader": 2.24}, "dipole_moment_D": 0.16, "highest_filled_level_eV": -7.1, "orbital_gap_eV": 5.73, "zero_point_energy_kJ_per_mol": 766.5, "entropy_at_298_K_J_per_mol_K": 629, "strongest_harmonic_infrared_bands_[cm⁻¹,km/mol]": [[545, 180], [1038, 434], [1205, 1063], [2967, 182], [3121, 148]], "atoms_Å": "Y 0.000 0.000 0.000; C -3.781 -1.274 1.225; C -3.213 0.133 1.153; C -4.048 1.026 0.251; O -1.893 0.099 0.715; H -3.795 -1.723 0.228; H -3.165 -1.900 1.874; H -4.801 -1.272 1.614; H -3.233 0.559 2.168; H -3.622 2.030 0.210; H -5.077 1.102 0.609; H -4.065 0.621 -0.764; C 1.578 -3.814 0.651; C 2.138 -2.455 1.034; C 3.506 -2.221 0.415; O 1.255 -1.448 0.655; H 2.234 -4.623 0.982; H 1.472 -3.882 -0.435; H 0.595 -3.961 1.102; H 2.250 -2.431 2.129; H 3.433 -2.255 -0.675; H 4.223 -2.980 0.736; H 3.891 -1.241 0.700; C 0.361 3.565 -2.170; C 1.078 2.237 -2.345; C 2.585 2.397 -2.237; O 0.622 1.314 -1.410; H -0.719 3.427 -2.246; H 0.584 3.983 -1.185; H 0.672 4.287 -2.928; H 0.848 1.857 -3.353; H 2.968 3.082 -2.998; H 2.849 2.795 -1.253; H 3.081 1.433 -2.359"}}, {"species": "NH3", "name": "ammonia", "formula": "H3N", "smiles": "N", "spin": "singlet"}, {"species": "Y(NH2)(OiPr)2", "name": "amidodiisopropoxoyttrium", "formula": "C6H16NO2Y", "spin": "singlet", "starts_relaxed": {"by the learned potential": 40, "by DFT, until clearly higher": 3}, "in_PBE0-D3(BJ)": {"bonds_to_the_centre": [{"ligand": "NH2", "count": 1, "distances_Å": {"Y–N": 2.154}, "bond_order": 0.94, "relaxed_force_constant_N_per_m": 227, "ligand's_intrinsic_charge_e": -0.47}, {"ligand": "OiPr", "count": 2, "distances_Å": {"Y–O": 2.026}, "bond_order": 0.9, "relaxed_force_constant_N_per_m": 287, "ligand's_intrinsic_charge_e": -0.46}], "angles_degrees": {"N–Y–O": [117], "O–Y–O": [126]}, "centre's_charge_e": {"intrinsic": 1.4, "Bader": 2.21}, "dipole_moment_D": 0.32, "highest_filled_level_eV": -6.5, "orbital_gap_eV": 5.2, "zero_point_energy_kJ_per_mol": 574.6, "entropy_at_298_K_J_per_mol_K": 538, "strongest_harmonic_infrared_bands_[cm⁻¹,km/mol]": [[515, 155], [552, 211], [1038, 248], [1204, 484], [1230, 212]], "atoms_Å": "Y 0.000 0.000 0.000; N -0.225 -1.350 -1.663; H -0.372 -2.351 -1.621; H -0.192 -1.117 -2.648; C 2.129 3.536 -0.485; C 0.631 3.302 -0.587; C -0.130 4.130 0.435; O 0.345 1.950 -0.429; H 2.380 4.585 -0.655; H 2.659 2.932 -1.224; H 2.485 3.255 0.510; H 0.305 3.616 -1.590; H 0.054 5.198 0.297; H -1.204 3.953 0.346; H 0.181 3.855 1.447; C -1.386 -0.915 3.836; C -0.052 -1.231 3.182; C 1.102 -0.596 3.939; O -0.053 -0.810 1.856; H -2.203 -1.378 3.280; H -1.421 -1.281 4.865; H -1.549 0.166 3.851; H 0.085 -2.324 3.204; H 1.142 -0.950 4.972; H 2.051 -0.837 3.458; H 0.988 0.491 3.952"}}, {"species": "iPrOH", "name": "isopropanol", "formula": "C3H8O", "smiles": "CC(C)O", "spin": "singlet"}], "run_times": ["search over shapes, conformers and spins, with the learned potential OrbMol-v2, 4 runs (4 to 34 atoms): 11 to 201 s each on 4 vCPUs (AMD EPYC).", "PBE0-D3(BJ) relaxations and vibrations, in the DFT code, 2 runs (26 to 34 atoms): 370 to 511 s each on 16 vCPUs (AMD EPYC).", "single points in four functionals, with PBE0's charges and bond orders, in the DFT code, 3 runs (26 to 38 atoms): 146 to 310 s each on 16 vCPUs (AMD EPYC).", "PBE0-D3(BJ) relaxations and vibrations, in the DFT code, 2 runs (4 to 12 atoms): 7 to 21 s each on 4 vCPUs (AMD EPYC).", "single points in four functionals, with PBE0's charges and bond orders, in the DFT code, 2 runs (4 to 12 atoms): 15 to 40 s each on 4 vCPUs (AMD EPYC).", "PBE0 single points without and with spin–orbit coupling, in the DFT code, 2 runs (34 to 38 atoms): 38 to 49 s each on 16 vCPUs (AMD EPYC).", "CCSD(T) in a triple-zeta basis, and MP2 in a quadruple-zeta one, in the DFT code, 3 runs (26 to 38 atoms): 39 to 82 s each on one H200.", "PBE0 single points without and with spin–orbit coupling, in the DFT code, 2 runs (4 to 12 atoms): 3 to 5 s each on 4 vCPUs (AMD EPYC).", "CCSD(T) in a triple-zeta basis, and MP2 in a quadruple-zeta one, in the DFT code (4 atoms): 3 s on 4 vCPUs (AMD EPYC).", "PBE0 single points without and with spin–orbit coupling, in the DFT code (26 atoms): 29 s on 8 vCPUs (AMD EPYC).", "CCSD(T) in a triple-zeta basis, and MP2 in a quadruple-zeta one, in the DFT code (12 atoms): 17 s on 8 vCPUs (AMD EPYC).", "search for the saddle point, with the learned potential OrbMol-v2 (38 atoms): 1,438 s on 4 vCPUs (AMD EPYC).", "PBE0-D3(BJ) saddle search and vibrations, in the DFT code (38 atoms): 398 s on 16 vCPUs (AMD EPYC)."]}